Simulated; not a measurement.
{"formula": "NbOF3", "space_group": "Cmcm", "property": "one free layer's structure and bands, and the energy to peel it off the crystal", "method": {"name": "r²SCAN+rVV10, with HSE06 for the gap that is marked so", "program": "dft", "known_error": "In our tests its exfoliation energies lay within the wide scatter of measurements for three crystals and 35% under the one measurement for a fourth, the gaps of 11 monolayers were on average a fifth narrower than tunnelling spectra give on a substrate (which itself narrows them), and the ionisation energies of three dichalcogenides were within 0.15 eV of the usual values on a substrate, so that with the narrow gaps their affinities came out 0.4 to 0.6 eV too large, while wide-gap BN's ionisation energy was 1.5 eV too small. Those tests were all without HSE06."}, "notes": ["The layer's values leave out spin–orbit coupling.", "The shortest contact between the crystal's layers is F–F.", "The layer was relaxed with about 14 Å of vacuum between its images, keeping its symmetry, and wasn't tested for distortions or unstable vibrations. Its cell is converged to about 0.3% by its stress, with any steps made between relaxations in fixed cells.", "The space group and the ground state are the bulk crystal's, as are the sizes of the errors in the later notes, though their warnings about the method hold for the layer too.", "The remaining notes are on the crystal's structure and ground state.", "In a wide-gap oxide of Ti, V, Nb, Ta, Mo or W, the gap in r²SCAN+rVV10 is typically 0 to 15% below the measured edge of absorption, by our tests."], "caution": "Some of these results are doubtful; see the notes after them.", "structure": {"free_layer": {"layer_group_in_its_standard_setting": "pmam", "cell": {"a": 5.581, "b": 5.625, "gamma": 90.0}, "columns": ["element", "x", "y", "height_Å"], "atoms": [["Nb", 0.275, 0.75, 0.0], ["Nb", 0.725, 0.25, 0.0], ["O", 0.5, 0.0, 0.0], ["O", 0.5, 0.5, 0.0], ["F", 0.2093, 0.75, -1.821], ["F", 0.7907, 0.25, -1.821], ["F", 0.0, 0.0, 0.0], ["F", 0.0, 0.5, 0.0], ["F", 0.2093, 0.75, 1.821], ["F", 0.7907, 0.25, 1.821]], "relaxed_in": "r²SCAN+rVV10"}, "bulk_crystal": {"cell": {"a": 8.184, "b": 5.575, "c": 5.615}, "sites": [["Nb", "4c", 0, 0.2236, 0.25], ["O", "4a", 0, 0, 0], ["F", "4b", 0, 0.5, 0], ["F", "8g", 0.224, 0.2902, 0.25]], "relaxed_in": "r²SCAN+rVV10", "starting_structure": "a calculated one from the Open Quantum Materials Database"}}, "values": {"exfoliation_energy_meV_per_Å2": 26.5, "exfoliation_energy_meV_per_atom": 83, "layer_band_gap_eV": 3.16, "layer_gap_is_direct": true, "layer_valence_top_at": "Γ", "layer_conduction_bottom_at": "Γ", "layer_band_gap_hse06_eV": 4.16, "layer_ionisation_energy_eV": 10.12, "layer_electron_affinity_eV": 6.96, "layer_magnetic_order": "none", "layer_thickness_between_outermost_nuclei_Å": 3.64, "layer_strain_when_freed_percent": {"least": 0.1, "greatest": 0.2}, "layer_spacing_in_the_crystal_Å": 4.09, "shortest_contact_between_layers_Å": 2.82}, "ground_state": {"method": "r²SCAN+rVV10", "program": "dft", "energy_above_hull_meV_per_atom": 0, "magnetic_order": "none"}, "notes_on_the_results": {"notes": ["Where the edges lie is less sure than the gap, since other valleys may come close.", "In HSE06, by the DFT code, at the same positions and without spin–orbit coupling, the layer's gap is 4.16 eV, direct or nearly so. The crystal's gap in HSE06 is 4.04 eV."]}, "run_times": {"this_property": ["r²SCAN+rVV10 single point, 8 runs (10 atoms): from 6 s (16 k-points, cell with vacuum) to 12 s (112 k-points) on 4 vCPUs (AMD EPYC), summing to 69 s.", "r²SCAN+rVV10 relaxation in a fixed cell, 4 runs (10 atoms, 16 k-points, cell with vacuum): from 11 s (3 steps) to 15 s (5 steps) on 4 vCPUs (AMD EPYC), summing to 55 s.", "r²SCAN+rVV10 single point with band energies (10 atoms, 16 k-points, bands at 30 k-points, cell with vacuum): 7 s on 16 vCPUs (AMD EPYC).", "r²SCAN+rVV10 single point with band energies (10 atoms, 16 k-points, bands at 9 k-points, cell with vacuum): 10 s on 4 vCPUs (AMD EPYC).", "HSE06 single point with band energies (10 atoms, 12 k-points, bands at 1 k-point, cell with vacuum): 15 s on 16 vCPUs (AMD EPYC).", "HSE06 single point (10 atoms, 48 k-points): 19 s on 16 vCPUs (AMD EPYC).", "Together these used 20 vCPU-minutes."]}}